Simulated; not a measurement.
{"formula": "Lu2CoGa8", "space_group": "P4/mmm", "property": "optical response and colour of a metal", "method": {"name": "r²SCAN", "program": "dft", "known_error": "In our tests on 21 metals, its reflectance near 633 nm missed the measured one by 4 percentage points in the median, but by 19 to 28 in copper, TiN and AuAl₂, and in an earlier test by 38 in VN."}, "notes": ["The spectrum is that of independent particles, without local fields or spin–orbit coupling. The free electrons' damping isn't calculated, but taken as 0.1 eV. The transitions between bands are smeared by 0.1 eV, and their lifetimes, which would smooth peaks and dips, are left out.", "A reflectance is a flat surface's at normal incidence, and the colour is that of its mirror reflection in daylight. They and ε are means over polarisations. The film is free-standing and has that mean ε, and the sunlight is AM1.5G. The sphere is far smaller than the wavelength, and a value for a range is a mean over photon energy.", "The lowest plasmon is taken as the first energy at which ε₁ rises through zero with an ε₂ under 2, or under 5 if that zero is sharp. The strongest peak of energy loss can lie far higher. Over 8 eV ε₁ often grazes zero, so the plasmon can be many eV wide, and another zero could have counted. Its energy hasn't been tested against measurement."], "values": {"unscreened_plasma_energy_of_free_electrons_eV": 5.24, "least_unscreened_plasma_energy_over_polarisations_eV": 3.49, "polarisation_of_plasmon_and_onset": "across c", "lowest_plasmon_eV": 14.99, "interband_onset_eV": null, "reflectance_percent": {"450 nm": 62, "550 nm": 63, "633 nm": 63, "650 nm": 63}, "permittivity_at_633_nm": {"ε1": -2.1, "ε2": 34}, "interband_ε2": {"0.5 eV": 41, "0.75 eV": 34, "1 eV": 40, "1.25 eV": 41, "1.5 eV": 33, "2 eV": 33, "3 eV": 19, "5 eV": 7.1}, "plasmonic_quality_−ε1/ε2_at_633_nm": 0.06, "colour_CIELAB": {"L*": 84, "a*": 0, "b*": 1, "C*": 1}, "sunlight_absorbed_by_an_opaque_piece_percent": 35, "daylight_through_a_10_nm_film_percent": 14, "width_of_hyperbolic_range_eV": 0.0, "absorption_of_a_small_sphere_in_water_um2_per_um3": {"400 to 700 nm": 10, "700 to 1350 nm": 3.9}, "mean_interband_ε2_from_800_to_2500_nm": 38}, "structure": {"cell": {"a": 4.149, "c": 10.829}, "sites": [["Lu", "2g", 0, 0, 0.3073], ["Co", "1a", 0, 0, 0], ["Ga", "2e", 0, 0.5, 0.5], ["Ga", "2h", 0.5, 0.5, 0.3037], ["Ga", "4i", 0, 0.5, 0.118]], "relaxed_in": "r²SCAN", "starting_structure": "a calculated one from the Materials Project"}, "ground_state": {"method": "r²SCAN", "program": "dft", "energy_above_hull_meV_per_atom": 0, "magnetic_order": "none"}, "notes_on_the_results": {"notes": ["The free electrons' plasma energy is 5.24 eV (5.9 across c and 3.5 along c). The plasmon is given for light polarised across c, where the crystal conducts best. That polarisation's ε₁ first rises through zero at 1.38 eV, but with an ε₂ of 31 that is too damped to count as a plasmon. The lowest zero that is sharp, or has little loss, is the plasmon at 14.99 eV.", "Up to 8 eV, the mean ε₂ of the transitions between bands has a local peak of 43 at 1.2 eV. For light polarised across c, the ε₂ of the transitions between bands is already over 1 at 0.3 eV, the lowest energy that is looked at, so no onset is given. A clear window, in which it stays under 1 just above the plasmon, is looked for only where the plasmon lies under 5 eV.", "At 633 nm, by axis, ε is −6.1 + 33i across c and 6.0 + 36i along c. Depending on the polarisation, it reflects 65% across c and 61% along c, a contrast of 4 points.", "The absorption of a small sphere of it in water has no strong, clear peak between 0.5 and 5 eV, but rises to 75 μm² per μm³ by 5 eV. The sphere's plasmon needs ε₁ near −3.5 and a small ε₂.", "From 0.48 eV to 1.28 eV, ε₁ is negative for one polarisation and positive for another, and that is the widest of several such stretches. But to count as hyperbolic it has to be larger in size than ε₂ in both, and no such range is 0.05 eV wide. Within that stretch it comes nearest at 0.85 eV, where ε is −20 + 34i across c and 29 + 51i along c."]}, "run_times": {"this_property": ["r²SCAN single point with independent-particle optics (11 atoms, 324 k-points, 71 empty bands): 27 min on 4 vCPUs (AMD EPYC)."]}}